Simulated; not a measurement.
{"material": "amorphous Si₅₉Ge₃₀B₁₁ oxide", "family": "silicate glasses and oxynitrides", "design": {"base": "Si", "second": "B", "second_percent": 11, "third": "Ge", "third_percent": 30, "fourth": null, "fourth_percent": 0, "nitrogen": 0}, "nominal_atomic_percent": {"B": 3.74, "Ge": 10.19, "O": 66.04, "Si": 20.03}, "method": "One cell of this glass, which learned potentials quenched from the melt and DFT then relaxed. One cell's values scatter about the glass's. Springs kept the hot anions from pairing. So fast a quench leaves more disorder than a real glass has, and the composition may really crystallise or unmix. VASP then calculated the cells in r²SCAN+rVV10 at one k-point, without spin. A cell counts as relaxed if no force is over 0.15 eV/Å. A learned potential proposes how the ions follow a strain or a field, and directions in which it slides are pinned. That can leave one cell's modulus a fifth too high. The moduli are Voigt's averages, an upper bound. Neighbours are counted within 1.32 times the cation's usual distance to its three nearest anions, and their means are over the cations. The mean bond length averages each kind of bond's median. The formation energy is from the elements' crystals and molecules, whose runs had their own cutoff and k-meshes, with no correction. The electrons' responses are plain r²SCAN's. The spectrum is of independent electrons on a finer mesh, with the empty bands raised by HSE06's shift. Tauc's line is fitted where α is 30,000 to 200,000 per cm, and no gap is given where it ends well below the cells' lowest transitions. The index is at 633 nm, from ε∞ in a finite field, with that spectrum's dispersion.", "check_against_measurements": {"summary": "Against measurements on dense films and bulk glasses of oxides and oxynitrides, this method's mean error, and its root-mean-square error in a change, were: density 1% low and 5% (45 cases); Young's modulus 18% low and 21% (29 cases); index 1% high and 3% (34 cases); dielectric constant κ 3% low and 37% (76 cases); Tauc gap 13% low and 23% (31 cases, and 1 with no value). Over amorphous materials of all sorts, they were 1% high and 2% for 50 bond lengths, and 1% high and 13% for 53 coordination numbers. No formation energy or thermal conductivity was compared.", "properties": {"density": {"bar": "met", "least_change_taken_as_resolved": "12%"}, "Young's modulus": {"bar": "missed, with an error in a change of 21% (23% among films), against a bar of 11% and 64% for predicting no change", "least_change_taken_as_resolved": "26%"}, "refractive index": {"bar": "missed, with an error in a change of 4.1% among films, against a bar of 3.5% and 19% for predicting no change", "least_change_taken_as_resolved": "7%"}, "dielectric constant κ": {"bar": "missed, with an error in a change of 37% (45% among films), against a bar of 15% and 90% for predicting no change", "least_change_taken_as_resolved": "57%"}, "Tauc gap": {"bar": "missed, with an error in a change of 23%, against a bar of 9% and 39% for predicting no change", "least_change_taken_as_resolved": "26%"}, "mean bond length": {"bar": "missed, with an error in a change of 2.7% among films, against a bar of 2% and 22% for predicting no change", "least_change_taken_as_resolved": "4%"}, "mean coordination number": {"bar": "missed, with an error in a change of 13% (15% among films), against a bar of 10% and 69% for predicting no change", "least_change_taken_as_resolved": "17%"}}}, "atoms_in_the_cell": {"B": 4, "Ge": 10, "O": 66, "Si": 20}, "density_g_per_cm3": 2.328, "youngs_modulus_gpa": 41.468, "mean_coordination": 3.882, "mean_bond_length_angstrom": 1.636, "formation_energy_ev_per_atom": -2.528, "static_dielectric_constant": 3.812, "refractive_index": 1.452, "tauc_gap_ev": 6.153, "bulk_modulus_gpa": 27.41, "shear_modulus_gpa": 16.616, "electronic_dielectric_constant": 2.083, "hse06_gap_between_levels_at_gamma_ev": 5.479, "failures": [], "structure_from_the_learned_potential": {"cubic_cell_side_angstrom": 11.956, "positions_angstrom": {"B": [[0.341, 1.706, 2.149], [4.77, 11.588, 0.825], [1.798, 2.389, 9.741], [5.053, 4.049, 0.556]], "Ge": [[4.678, 11.352, 4.239], [4.135, 5.366, 10.338], [9.033, 8.446, 8.57], [6.46, 0.515, 8.953], [8.466, 7.321, 5.799], [10.798, 1.216, 6.754], [11.068, 2.826, 9.622], [3.159, 9.043, 10.363], [4.464, 2.966, 8.737], [5.682, 1.759, 6.197]], "O": [[7.406, 7.935, 4.347], [11.147, 5.122, 7.051], [2.812, 3.154, 9.239], [6.673, 9.077, 11.07], [1.655, 1.471, 2.499], [0.764, 10.92, 8.56], [0.294, 9.152, 6.715], [8.086, 0.562, 4.558], [4.608, 8.746, 9.42], [9.128, 1.727, 6.648], [11.562, 2.639, 2.796], [2.79, 10.739, 10.358], [4.631, 7.261, 4.651], [11.469, 1.9, 8.192], [7.553, 6.894, 0.2], [11.589, 1.9, 5.339], [1.905, 1.044, 9.707], [4.511, 9.777, 5.004], [4.72, 10.244, 1.026], [5.085, 4.55, 9.118], [0.045, 6.372, 9.216], [11.459, 4.493, 4.548], [5.333, 7.656, 1.418], [5.923, 0.207, 0.38], [1.736, 8.355, 9.637], [6.821, 6.551, 6.29], [6.405, 0.541, 7.21], [5.196, 6.602, 10.948], [7.708, 2.027, 11.762], [4.683, 0.907, 5.067], [0.72, 3.069, 10.26], [9.368, 2.9, 4.297], [10.276, 4.362, 9.384], [0.296, 11.356, 11.075], [2.646, 5.939, 9.692], [3.719, 0.451, 1.142], [10.863, 10.474, 1.192], [5.372, 2.775, 0.867], [11.705, 0.993, 1.153], [9.097, 8.201, 10.356], [4.554, 2.79, 7.008], [10.963, 11.448, 6.705], [7.234, 8.836, 8.521], [8.097, 0.755, 9.473], [5.836, 5.068, 1.04], [8.992, 11.664, 11.737], [5.37, 1.739, 9.582], [9.531, 6.133, 5.16], [3.411, 8.676, 2.751], [1.477, 11.006, 1.478], [9.004, 8.659, 6.677], [1.801, 7.041, 7.372], [0.102, 6.93, 5.333], [9.485, 6.7, 8.255], [2.258, 8.341, 5.121], [8.654, 9.186, 0.804], [7.12, 1.474, 2.323], [6.147, 11.181, 3.322], [3.953, 4.272, 11.71], [3.119, 11.419, 3.479], [10.385, 9.624, 8.603], [5.842, 10.956, 9.445], [8.621, 11.229, 2.37], [10.118, 1.882, 10.712], [6.952, 2.73, 5.484], [3.178, 8.414, 0.053]], "Si": [[1.413, 11.482, 9.915], [1.107, 7.883, 6.168], [10.706, 5.674, 8.523], [8.392, 2.006, 5.23], [9.268, 10.646, 1.013], [4.156, 8.76, 1.297], [5.992, 6.561, 0.412], [6.519, 1.663, 0.829], [2.492, 0.121, 2.148], [6.142, 7.282, 5.049], [1.558, 6.888, 8.979], [7.5, 0.119, 3.127], [8.044, 8.328, 11.544], [0.106, 11.421, 0.71], [3.618, 8.576, 4.342], [11.534, 10.259, 7.669], [8.742, 1.086, 10.93], [6.125, 9.37, 9.576], [11.003, 2.972, 4.26], [11.061, 5.683, 5.541]]}}, "structure_relaxed_by_dft": {"cubic_cell_side_angstrom": 11.942, "positions_angstrom": {"B": [[0.349, 1.681, 2.152], [4.78, 11.547, 0.798], [1.795, 2.408, 9.743], [5.051, 4.025, 0.521]], "Ge": [[4.7, 11.301, 4.235], [4.132, 5.371, 10.296], [9.03, 8.475, 8.556], [6.441, 0.518, 8.952], [8.438, 7.327, 5.814], [10.799, 1.248, 6.751], [11.054, 2.836, 9.627], [3.153, 9.026, 10.346], [4.448, 2.974, 8.708], [5.682, 1.754, 6.184]], "O": [[7.354, 7.926, 4.377], [11.097, 5.114, 7.044], [2.79, 3.173, 9.199], [6.643, 9.066, 11.041], [1.666, 1.44, 2.483], [0.786, 10.951, 8.546], [0.309, 9.172, 6.716], [8.06, 0.563, 4.584], [4.588, 8.727, 9.376], [9.127, 1.762, 6.658], [11.573, 2.631, 2.793], [2.799, 10.728, 10.361], [4.594, 7.218, 4.677], [11.478, 1.923, 8.194], [7.559, 6.881, 0.162], [11.591, 1.937, 5.342], [1.927, 1.062, 9.742], [4.507, 9.734, 5.017], [4.741, 10.206, 1.016], [5.071, 4.569, 9.055], [0.031, 6.372, 9.192], [11.43, 4.51, 4.53], [5.345, 7.622, 1.409], [5.931, 0.192, 0.357], [1.716, 8.358, 9.628], [6.802, 6.534, 6.335], [6.422, 0.548, 7.207], [5.195, 6.602, 10.915], [7.71, 2.02, 11.77], [4.717, 0.886, 5.036], [0.715, 3.081, 10.273], [9.362, 2.885, 4.281], [10.246, 4.362, 9.385], [0.302, 11.337, 11.062], [2.635, 5.95, 9.674], [3.719, 0.418, 1.11], [10.856, 10.406, 1.176], [5.357, 2.753, 0.865], [11.673, 0.946, 1.18], [9.09, 8.258, 10.346], [4.519, 2.765, 6.979], [10.963, 11.469, 6.698], [7.227, 8.852, 8.494], [8.08, 0.733, 9.486], [5.841, 5.044, 0.995], [8.997, 11.642, 11.738], [5.374, 1.769, 9.578], [9.481, 6.124, 5.162], [3.436, 8.652, 2.748], [1.482, 10.96, 1.474], [9.014, 8.671, 6.667], [1.794, 7.043, 7.353], [0.056, 6.947, 5.351], [9.451, 6.712, 8.269], [2.229, 8.336, 5.093], [8.592, 9.185, 0.826], [7.078, 1.445, 2.339], [6.17, 11.111, 3.319], [3.962, 4.241, 11.642], [3.148, 11.382, 3.457], [10.385, 9.65, 8.594], [5.793, 10.95, 9.43], [8.658, 11.24, 2.393], [10.113, 1.87, 10.705], [6.948, 2.747, 5.486], [3.186, 8.388, 0.046]], "Si": [[1.43, 11.485, 9.913], [1.091, 7.891, 6.156], [10.668, 5.676, 8.517], [8.384, 2.016, 5.236], [9.26, 10.623, 1.03], [4.17, 8.729, 1.29], [6.001, 6.542, 0.387], [6.507, 1.648, 0.835], [2.506, 0.092, 2.133], [6.106, 7.242, 5.087], [1.541, 6.893, 8.959], [7.5, 0.102, 3.144], [8.023, 8.336, 11.525], [0.107, 11.371, 0.71], [3.609, 8.541, 4.341], [11.538, 10.283, 7.663], [8.736, 1.076, 10.933], [6.102, 9.364, 9.543], [10.995, 2.985, 4.242], [11.016, 5.686, 5.535]]}}, "run_times": ["melt and quench on the learned potential PET-MAD-S 1.6 (with VASP's single points, to correct its pressure), 6 runs (98 to 100 atoms): 6,222 to 13,178 s each on 4 vCPUs (AMD EPYC).", "r²SCAN+rVV10 relaxation in VASP, 6 runs (98 to 100 atoms): 395 to 1,220 s each on 16 vCPUs (AMD EPYC, Intel Xeon).", "r²SCAN response to a field in VASP, 4 runs (100 atoms): 1,898 to 2,149 s each on 16 vCPUs (AMD EPYC).", "r²SCAN response to a field in VASP (again, by damped steps, as the Born charges had missed their sum rule), 3 runs (100 atoms): 2,402 to 3,167 s each on 16 vCPUs (AMD EPYC).", "r²SCAN+rVV10 force constants in VASP, 4 runs (100 atoms): 999 to 1,543 s each on 16 vCPUs (AMD EPYC).", "r²SCAN+rVV10 elastic constants in VASP, 6 runs (98 to 100 atoms): 1,985 to 2,795 s each on 16 vCPUs (AMD EPYC).", "HSE06 levels in VASP, 4 runs (100 atoms): 169 to 328 s each on 16 vCPUs (AMD EPYC, Intel Xeon).", "r²SCAN optical spectrum in VASP, 4 runs (100 atoms): 737 to 1,221 s each on 16 vCPUs (AMD EPYC)."]}